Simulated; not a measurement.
{"formula": "Ca3Au2Ga4", "space_group": "C2/m", "property": "Mössbauer parameters", "of": {"nucleus": "197Au"}, "method": {"name": "r²SCAN", "program": "dft", "known_error": "Those of linear gold(I) were 11 to 38% too small, and those of square-planar gold(III) up to 1.9 mm/s off, most of all where the measured one is near zero."}, "notes": ["Spin–orbit coupling is left out, which can move the gradients at and beside Au. In our tests it moved some heavy elements' by next to nothing, and Bi's in Bi₂Se₃ by over half.", "The line was fitted to shifts from −1.47 to +2.45 mm/s, so one outside that range may be further off."], "structure": {"cell": {"a": 10.825, "b": 4.45, "c": 8.651, "beta": 111.84}, "sites": [["Ca", "2a", 0, 0, 0], ["Ca", "4i", 0.3191, 0, 0.3517], ["Au", "4i", 0.4021, 0, 0.7328], ["Ga", "4i", 0.0169, 0, 0.3593], ["Ga", "4i", 0.2549, 0, 0.9202]], "relaxed_in": "r²SCAN", "starting_structure": "a calculated one from the Alexandria database"}, "values": {"sites": {"Au": {"isomer_shift_mm_per_s": null, "quadrupole_splitting_mm_per_s": 4.63, "Vzz_1e21_V_per_m2": 43.6, "asymmetry": 0.11, "Vzz_axis": "at 88° to its shortest bond (to Ga)"}}}, "ground_state": {"method": "r²SCAN", "program": "dft", "energy_above_hull_meV_per_atom": 14, "magnetic_order": "none"}, "notes_on_the_results": {"notes": ["The parameters are for atoms at rest. Velocities are for the γ ray of 77.3 keV. The splitting has the sign of eQVzz, for the ground level's tabulated quadrupole moment Q of +547 mb (Stone, IAEA, INDC(NDS)-0833, 2021).", "At Au the isomer shift comes out as +5.13 mm/s.", "By Löwdin's projections in the DFT code, Au's d orbitals hold 9.62 electrons, and dxy + dx²−y² − (dxz + dyz)/2 − dz² is −0.07, with z along the axis of Vzz. These counts move charge from anions to cations, so they compare only between sites with like neighbours, and to about 0.03 electron. A positive imbalance makes Vzz more positive, but uneven p orbitals, which aren't counted, often outweigh it.", "The isomer shift is against a source in Pt, from the density at the nucleus by a straight line that is fitted to the measured shifts of 12 sites. It misses those by nearly a fifth of their range, so the shift isn't given as a value."]}, "run_times": {"this_property": ["r²SCAN single point with electric field gradients (9 atoms, 2,268 k-points): 61 s on 16 vCPUs (Intel Xeon).", "r²SCAN single point with electric field gradients on a coarser k-mesh as a check (9 atoms, 980 k-points): 68 s on 4 vCPUs (Intel Xeon).", "r²SCAN single point (9 atoms, 480 k-points): 15 s on 16 vCPUs (AMD EPYC).", "Together these used 25 vCPU-minutes."]}}